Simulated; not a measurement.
{"formula": "Sc2Pd2Al", "space_group": "C2/c", "property": "optical response and colour of a metal", "method": {"name": "r²SCAN", "program": "dft", "known_error": "In our tests on 21 metals, its reflectance near 633 nm missed the measured one by 4 percentage points in the median, but by 19 to 28 in copper, TiN and AuAl₂, and in an earlier test by 38 in VN."}, "notes": ["The spectrum is that of independent particles, without local fields or spin–orbit coupling. The free electrons' damping isn't calculated, but taken as 0.1 eV. The transitions between bands are smeared by 0.1 eV, and their lifetimes, which would smooth peaks and dips, are left out.", "A reflectance is a flat surface's at normal incidence, and the colour is that of its mirror reflection in daylight. They and ε are means over polarisations. The film is free-standing and has that mean ε, and the sunlight is AM1.5G. The sphere is far smaller than the wavelength, and a value for a range is a mean over photon energy.", "The lowest plasmon is taken as the first energy at which ε₁ rises through zero with an ε₂ under 2, or under 5 if that zero is sharp. The strongest peak of energy loss can lie far higher. Over 8 eV ε₁ often grazes zero, so the plasmon can be many eV wide, and another zero could have counted. Its energy hasn't been tested against measurement."], "values": {"unscreened_plasma_energy_of_free_electrons_eV": 3.24, "least_unscreened_plasma_energy_over_polarisations_eV": 2.42, "polarisation_of_plasmon_and_onset": "in the direction in which the crystal conducts best", "lowest_plasmon_eV": 12.15, "interband_onset_eV": null, "reflectance_percent": {"450 nm": 43, "550 nm": 50, "633 nm": 59, "650 nm": 60}, "permittivity_at_633_nm": {"ε1": -6.1, "ε2": 13}, "interband_ε2": {"0.5 eV": 91, "0.75 eV": 55, "1 eV": 41, "1.25 eV": 32, "1.5 eV": 23, "2 eV": 13, "3 eV": 9.3, "5 eV": 8.2}, "plasmonic_quality_−ε1/ε2_at_633_nm": 0.45, "colour_CIELAB": {"L*": 77, "a*": 4, "b*": 9, "C*": 10}, "sunlight_absorbed_by_an_opaque_piece_percent": 39, "daylight_through_a_10_nm_film_percent": 36, "width_of_hyperbolic_range_eV": 0.0, "absorption_of_a_small_sphere_in_water_um2_per_um3": {"400 to 700 nm": 23, "700 to 1350 nm": 4.9}, "mean_interband_ε2_from_800_to_2500_nm": 45}, "structure": {"cell": {"a": 9.59, "b": 5.191, "c": 7.584, "beta": 105.41}, "sites": [["Sc", "8f", 0.1523, 0.156, 0.1498], ["Pd", "8f", 0.1278, 0.3622, 0.4983], ["Al", "4e", 0, 0.6829, 0.25]], "relaxed_in": "r²SCAN", "starting_structure": "a calculated one from the Alexandria database"}, "ground_state": {"method": "r²SCAN", "program": "dft", "energy_above_hull_meV_per_atom": 55, "magnetic_order": "none"}, "notes_on_the_results": {"notes": ["The free electrons' plasma energy is 3.24 eV (4.0 nearly perpendicular to the ab plane, 3.1 along b and 2.4 at 3° from a). The plasmon is given for light polarised in the direction in which the crystal conducts best. That polarisation's ε₁ first rises through zero at 2.76 eV, but with an ε₂ of 7.9 that is too damped to count as a plasmon. The lowest zero that is sharp, or has little loss, is the plasmon at 12.15 eV.", "Up to 8 eV, the mean ε₂ of the transitions between bands has a local peak of 11 at 3.9 eV. For light polarised in the direction in which the crystal conducts best, the ε₂ of the transitions between bands is already over 1 at 0.3 eV, the lowest energy that is looked at, so no onset is given. A clear window, in which it stays under 1 just above the plasmon, is looked for only where the plasmon lies under 5 eV.", "At 633 nm, depending on the polarisation, the reflectance runs from 58 to 61%, a contrast of 3 points.", "The absorption of a small sphere of it in water has no strong, clear peak between 0.5 and 5 eV, but rises to 62 μm² per μm³ by 5 eV. The sphere's plasmon needs ε₁ near −3.5 and a small ε₂.", "From 2.56 eV to 4.74 eV, ε₁ is negative for one polarisation and positive for another, and that is the widest of several such stretches. But to count as hyperbolic it has to be larger in size than ε₂ in both, and no such range is 0.05 eV wide. Within that stretch it comes nearest at 3.11 eV, where ε is −2.2 + 9.8i at 11° from a and 1.8 + 8.3i at 27° from c."]}, "run_times": {"this_property": ["r²SCAN single point with independent-particle optics (10 atoms, 384 k-points, 192-point k-mesh for the optics, 156 bands, k·p interpolation between the k-points): 44 s on 16 vCPUs (AMD EPYC)."]}}